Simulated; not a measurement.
{"formula": "La5B4N9", "space_group": "Pbcm", "property": "effective masses", "method": {"name": "r²SCAN without spin–orbit coupling or phonons, as the bare bands' conductivity masses, averaged over each edge's carriers at 300 K", "program": "The DFT code and BoltzTraP2 26.3.1", "known_error": "In our tests against HSE06 with spin–orbit coupling, r²SCAN's mean masses were 8% off for the electrons of 12 semiconductors and 13% off for the holes of nine, which were mostly too light."}, "notes": ["A carrier's mass is the harmonic mean over directions.", "The distance to the next band is the least at one k-point, among the states within 0.1 eV of the edge.", "The remaining notes are on the crystal's structure and ground state.", "The gap in r²SCAN is typically 20 to 30% too narrow, by our tests."], "values": {"electron_mass_mₑ": 1.4, "electron_masses_by_direction_mₑ": {"along b": 0.96, "along c": 1.6, "along a": 1.9}, "electron_density_of_states_mass_mₑ": 1.9, "effective_density_of_conduction_states_at_300_K_per_cm3": 6.5e+19, "conduction_bottom_at": "Γ", "distance_to_the_next_conduction_band_eV": 0.0, "hole_mass_mₑ": 2.7, "hole_masses_by_direction_mₑ": {"along c": 1.8, "along a": 3.6, "along b": 3.8}, "hole_density_of_states_mass_mₑ": 2.5, "effective_density_of_valence_states_at_300_K_per_cm3": 9.9e+19, "valence_top_at": "Γ", "distance_to_the_next_valence_band_eV": 0.0}, "structure": {"cell": {"a": 9.804, "b": 12.632, "c": 7.704}, "sites": [["La", "4c", 0.0101, 0.25, 0], ["La", "4d", 0.0053, 0.0049, 0.25], ["La", "4d", 0.3602, 0.8218, 0.25], ["La", "8e", 0.3456, 0.0853, 0.0035], ["B", "4d", 0.2441, 0.2588, 0.25], ["B", "4d", 0.4336, 0.5855, 0.25], ["B", "8e", 0.2263, 0.6288, 0.094], ["N", "4d", 0.1541, 0.3533, 0.25], ["N", "4d", 0.16, 0.6758, 0.25], ["N", "4d", 0.1785, 0.1533, 0.25], ["N", "4d", 0.3916, 0.2735, 0.25], ["N", "4d", 0.4669, 0.0022, 0.25], ["N", "8e", 0.1426, 0.5865, 0.5392], ["N", "8e", 0.3758, 0.6205, 0.0832]], "relaxed_in": "r²SCAN", "starting_structure": "a calculated one from the Materials Project"}, "ground_state": {"method": "r²SCAN", "program": "dft", "energy_above_hull_meV_per_atom": 3, "magnetic_order": "none"}, "run_times": {"this_property": ["r²SCAN single point with band energies, 6 runs (72 atoms, 12 k-points): from 30 s (bands at 20 k-points) to 5.2 min (bands at 320 k-points) on 16 vCPUs (AMD EPYC), summing to 18 min.", "BoltzTraP2, band interpolation and Boltzmann transport (72 atoms, 10 bands, 404 irreducible k-points): 6 s on 4 vCPUs (Intel Xeon).", "Together these used 4.9 vCPU-hours."]}}